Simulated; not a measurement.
{"formula": "HgSb4S8", "space_group": "C2/c", "property": "permittivity and refractive index", "units": {}, "notes": ["The starting structure is a measured one from the Crystallography Open Database, with 52 atoms in the primitive cell.", "A method without structure_from relaxed the crystal itself. Its time sums all of its runs on this crystal, with any search of magnetic orders. A method with structure_from starts from that ground state, whose runs its time leaves out, and so does one with relaxed_again_from, which then relaxes the crystal by its own method. Runs on elements and free atoms, which many crystals share, are mostly left out too. Machines differ, so like runs' times can differ severalfold. K-points are counted before symmetry."], "caution": "Some of these results are doubtful; see the notes after them.", "calculated": {"the local density approximation": [{"method": "LDA", "program": "dft", "structure_from": "LDA", "calculation": "the dielectric response", "qualified_as": {"refractive index": "of the electrons alone, at long wavelengths", "birefringence": "of the electrons alone, at long wavelengths; in size"}, "caution": "Some of these results are doubtful; see the notes after them.", "values": {"static permittivity": 79.5, "electronic permittivity": 14.3, "refractive index": 3.79, "birefringence": 0.6}, "details": {"static permittivity": "a mean over directions, with 27.6 along a, 190 across it in the plane of a and b, and 20.5 normal to that of the calculated C2/m cell", "electronic permittivity": "a mean over directions, with 14.5 along a, 16.4 across it in the plane of a and b, and 12 normal to that of the calculated C2/m cell", "refractive index": "a mean over directions, with 3.81 along a, 4.05 across it in the plane of a and b, and 3.47 normal to that of the calculated C2/m cell"}, "vCPU_hours": 1.4, "longest_run": "LDA DFPT Γ-point phonons with their ground state (13 atoms, 400 k-points): 3.6 min on 16 vCPUs (Intel Xeon)", "notes_on_the_results": {"notes": ["In LDA, whose gaps are usually too narrow, the least direct gap is only 1.07 eV, so the index and the figures that follow from it may be too large."]}}], "GGAs": [{"method": "BLYP", "program": "dft", "structure_from": "BLYP", "calculation": "the dielectric response", "qualified_as": {"refractive index": "of the electrons alone, at long wavelengths", "birefringence": "of the electrons alone, at long wavelengths; in size"}, "caution": "Some of these results are doubtful; see the notes after them.", "values": {"electronic permittivity": 5.28, "refractive index": 2.3, "birefringence": 0.532}, "details": {"electronic permittivity": "a mean over directions, with 4.2 along a, 5.32 across it in the plane of a and b, and 6.31 normal to that of the calculated C2/c cell", "refractive index": "a mean over directions, with 2.05 along a, 2.31 across it in the plane of a and b, and 2.51 normal to that of the calculated C2/c cell"}, "vCPU_hours": 10, "longest_run": "BLYP DFPT Γ-point phonons, permittivity and Born charges with their ground state (52 atoms, 12 k-points, 12-point k-mesh for the density and further k-points of its own for the field's response): 25 min on 16 vCPUs (Intel Xeon)", "notes_on_the_results": {"notes": ["Its relaxation moved far from the starting structure, so its bonding may differ from the real crystal's.", "The static permittivity is too unsure to count as a result. A polar vibration, at 7 cm⁻¹, is too near zero to tell whether the crystal would distort, since for such a vibration a real frequency under 20 cm⁻¹ can't be told from an imaginary one.", "Its layers, chains or molecules are all but unbound in this functional, so its volume probably depends on where the relaxation stopped."]}}, {"method": "PBE", "program": "dft", "structure_from": "PBE", "calculation": "the dielectric response", "qualified_as": {"refractive index": "of the electrons alone, at long wavelengths", "birefringence": "of the electrons alone, at long wavelengths; in size"}, "caution": "Some of these results are doubtful; see the notes after them.", "values": {"static permittivity": 111, "electronic permittivity": 10.4, "refractive index": 3.22, "birefringence": 0.785}, "details": {"static permittivity": "a mean over directions, with 13.2 along a, 300 across it in the plane of a and b, and 20.5 normal to that of the calculated C2/c cell", "electronic permittivity": "a mean over directions, with 7.98 along a, 12.5 across it in the plane of a and b, and 10.5 normal to that of the calculated C2/c cell", "refractive index": "a mean over directions, with 2.83 along a, 3.54 across it in the plane of a and b, and 3.25 normal to that of the calculated C2/c cell"}, "vCPU_hours": 73, "longest_run": "PBE DFPT Γ-point phonons, permittivity and Born charges with their ground state (52 atoms, 20 k-points, 240-point k-mesh for the field's response in a reduced basis): 2.3 h on 32 vCPUs (AMD EPYC)", "notes_on_the_results": {"notes": ["In PBE, whose gaps are usually too narrow, the least direct gap is only 1.35 eV, so the index and the figures that follow from it may be too large."]}}, {"method": "PBEsol", "program": "dft", "structure_from": "PBEsol", "calculation": "the dielectric response", "qualified_as": {"refractive index": "of the electrons alone, at long wavelengths", "birefringence": "of the electrons alone, at long wavelengths; in size"}, "caution": "Some of these results are doubtful; see the notes after them.", "values": {"static permittivity": 87.9, "electronic permittivity": 13.2, "refractive index": 3.64, "birefringence": 0.644}, "details": {"static permittivity": "a mean over directions, with 25.9 along a, 220 across it in the plane of a and b, and 18.1 normal to that of the calculated C2/m cell", "electronic permittivity": "a mean over directions, with 13.5 along a, 15.4 across it in the plane of a and b, and 10.8 normal to that of the calculated C2/m cell", "refractive index": "a mean over directions, with 3.67 along a, 3.92 across it in the plane of a and b, and 3.29 normal to that of the calculated C2/m cell"}, "vCPU_hours": 1.3, "longest_run": "PBEsol DFPT Γ-point phonons with their ground state (13 atoms, 400 k-points): 3.8 min on 16 vCPUs (Intel Xeon)", "notes_on_the_results": {"notes": ["In PBEsol, whose gaps are usually too narrow, the least direct gap is only 1.17 eV, so the index and the figures that follow from it may be too large."]}}, {"method": "revPBE", "program": "dft", "structure_from": "revPBE", "calculation": "the dielectric response", "qualified_as": {"refractive index": "of the electrons alone, at long wavelengths", "birefringence": "of the electrons alone, at long wavelengths; in size"}, "caution": "Some of these results are doubtful; see the notes after them.", "values": {"electronic permittivity": 5.12, "refractive index": 2.26, "birefringence": 0.899}, "details": {"electronic permittivity": "a mean over directions, with 2.91 along a, 6.49 across it in the plane of a and b, and 5.96 normal to that of the calculated C2/c cell", "refractive index": "a mean over directions, with 1.71 along a, 2.55 across it in the plane of a and b, and 2.44 normal to that of the calculated C2/c cell"}, "vCPU_hours": 14, "longest_run": "revPBE DFPT Γ-point phonons with their ground state (52 atoms, 40 k-points): 39 min on 16 vCPUs (Intel Xeon)", "notes_on_the_results": {"notes": ["Its relaxation moved far from the starting structure, so its bonding may differ from the real crystal's.", "The static permittivity is too unsure to count as a result. A polar vibration, at 1 cm⁻¹, is too near zero to tell whether the crystal would distort, since for such a vibration a real frequency under 20 cm⁻¹ can't be told from an imaginary one.", "Its layers, chains or molecules are all but unbound in this functional, so its volume probably depends on where the relaxation stopped."]}}, {"method": "RPBE", "program": "dft", "structure_from": "RPBE", "calculation": "the dielectric response", "qualified_as": {"refractive index": "of the electrons alone, at long wavelengths", "birefringence": "of the electrons alone, at long wavelengths; in size"}, "caution": "Some of these results are doubtful; see the notes after them.", "values": {"static permittivity": 5.73, "electronic permittivity": 3.99, "refractive index": 2.0, "birefringence": 0.601}, "details": {"static permittivity": "a mean over directions, with 3.32 along a, 6.7 across it in the plane of a and b, and 7.18 normal to that of the calculated C2/c cell", "electronic permittivity": "a mean over directions, with 2.87 along a, 4.1 across it in the plane of a and b, and 4.99 normal to that of the calculated C2/c cell", "refractive index": "a mean over directions, with 1.69 along a, 2.03 across it in the plane of a and b, and 2.23 normal to that of the calculated C2/c cell"}, "vCPU_hours": 3.4, "longest_run": "RPBE DFPT Γ-point phonons, permittivity and Born charges with their ground state (52 atoms, 12 k-points, 12-point k-mesh for the density and further k-points of its own for the field's response): 13 min on 16 vCPUs (AMD EPYC)", "notes_on_the_results": {"notes": ["Its relaxation moved far from the starting structure, so its bonding may differ from the real crystal's.", "Its layers, chains or molecules are all but unbound in this functional, so its volume probably depends on where the relaxation stopped."]}}], "GGAs with dispersion forces": [{"method": "PBE+D3", "program": "dft", "structure_from": "PBE+D3", "calculation": "the dielectric response", "qualified_as": {"refractive index": "of the electrons alone, at long wavelengths", "birefringence": "of the electrons alone, at long wavelengths; in size"}, "caution": "Some of these results are doubtful; see the notes after them.", "values": {"static permittivity": 91.7, "electronic permittivity": 12.9, "refractive index": 3.59, "birefringence": 0.607}, "details": {"static permittivity": "a mean over directions, with 25.4 along a, 232 across it in the plane of a and b, and 18.1 normal to that of the calculated C2/m cell", "electronic permittivity": "a mean over directions, with 13.2 along a, 14.9 across it in the plane of a and b, and 10.7 normal to that of the calculated C2/m cell", "refractive index": "a mean over directions, with 3.63 along a, 3.86 across it in the plane of a and b, and 3.27 normal to that of the calculated C2/m cell"}, "vCPU_hours": 8.1, "longest_run": "PBE+D3 DFPT Γ-point phonons with their ground state (13 atoms, 400 k-points): 26 min on 16 vCPUs (AMD EPYC)", "notes_on_the_results": {"notes": ["In PBE+D3, whose gaps are usually too narrow, the least direct gap is only 1.22 eV, so the index and the figures that follow from it may be too large."]}}, {"method": "revPBE+D3", "program": "dft", "structure_from": "revPBE+D3", "calculation": "the dielectric response", "qualified_as": {"refractive index": "of the electrons alone, at long wavelengths", "birefringence": "of the electrons alone, at long wavelengths; in size"}, "caution": "Some of these results are doubtful; see the notes after them.", "values": {"static permittivity": 70.1, "electronic permittivity": 13.6, "refractive index": 3.69, "birefringence": 0.538}, "details": {"static permittivity": "a mean over directions, with 26.6 along a, 163 across it in the plane of a and b, and 20.6 normal to that of the calculated C2/m cell", "electronic permittivity": "a mean over directions, with 13.8 along a, 15.5 across it in the plane of a and b, and 11.6 normal to that of the calculated C2/m cell", "refractive index": "a mean over directions, with 3.71 along a, 3.93 across it in the plane of a and b, and 3.41 normal to that of the calculated C2/m cell"}, "vCPU_hours": 0.86, "longest_run": "revPBE+D3 DFPT Γ-point phonons with their ground state (13 atoms, 400 k-points): 2.4 min on 16 vCPUs (Intel Xeon)", "notes_on_the_results": {"notes": ["In revPBE+D3, whose gaps are usually too narrow, the least direct gap is only 1.16 eV, so the index and the figures that follow from it may be too large."]}}], "meta-GGAs": [{"method": "r²SCAN", "program": "dft", "structure_from": "r²SCAN+rVV10", "calculation": "the dielectric response", "qualified_as": {"refractive index": "of the electrons alone, at long wavelengths", "birefringence": "of the electrons alone, at long wavelengths; in size"}, "notes": ["Those differ slightly, which adds to the error of any difference between the runs, and can by itself fail a check."], "caution": "Some of these results are doubtful; see the notes after them.", "values": {"electronic permittivity": 10.2, "refractive index": 3.2, "birefringence": 0.653}, "details": {"electronic permittivity": "a mean over directions, with 8.35 along a, 12.1 across it in the plane of a and b, and 10.3 normal to that of the calculated C2/c cell", "refractive index": "a mean over directions, with 2.89 along a, 3.48 across it in the plane of a and b, and 3.21 normal to that of the calculated C2/c cell"}, "vCPU_hours": 182, "longest_run": "r²SCAN+rVV10 finite-difference Γ-point phonons with their ground state (52 atoms, 90 k-points): 10 h on 16 vCPUs (Intel Xeon)", "time_is_shared_with": ["r²SCAN+rVV10"], "notes_on_the_results": {"notes": ["In r²SCAN, whose gaps are usually too narrow, the least direct gap is only 1.41 eV, so the index and the figures that follow from it may be too large."]}}, {"method": "r²SCAN", "program": "dft", "structure_from": "r²SCAN", "calculation": "the dielectric response", "qualified_as": {"refractive index": "of the electrons alone, at long wavelengths", "birefringence": "of the electrons alone, at long wavelengths; in size"}, "caution": "Some of these results are doubtful; see the notes after them.", "values": {"static permittivity": 30.6, "electronic permittivity": 8.83, "refractive index": 2.97, "birefringence": 0.528}, "details": {"static permittivity": "a mean over directions, with 12.2 along a, 62.8 across it in the plane of a and b, and 16.8 normal to that of the calculated C2/c cell", "electronic permittivity": "a mean over directions, with 7.31 along a, 10 across it in the plane of a and b, and 9.14 normal to that of the calculated C2/c cell", "refractive index": "a mean over directions, with 2.7 along a, 3.17 across it in the plane of a and b, and 3.02 normal to that of the calculated C2/c cell"}, "vCPU_hours": 4.2, "longest_run": "r²SCAN DFPT Γ-point phonons, permittivity and Born charges with their ground state (52 atoms, 20 k-points, 20-point k-mesh for the density and further k-points of its own for the field's response): 16 min on 16 vCPUs (AMD EPYC)", "notes_on_the_results": {"notes": ["The k-mesh may be coarse for the vibrations. It wasn't refined further, since a small error in their forces would change the static permittivity by under 4%."]}}, {"method": "r²SCAN", "program": "dft", "structure_from": "r²SCAN+D4", "calculation": "the dielectric response", "qualified_as": {"refractive index": "of the electrons alone, at long wavelengths", "birefringence": "of the electrons alone, at long wavelengths; in size"}, "caution": "Some of these results are doubtful; see the notes after them.", "values": {"electronic permittivity": 9.9, "refractive index": 3.15, "birefringence": 0.626}, "details": {"electronic permittivity": "a mean over directions, with 8.1 along a, 11.6 across it in the plane of a and b, and 10 normal to that of the calculated C2/c cell", "refractive index": "a mean over directions, with 2.85 along a, 3.4 across it in the plane of a and b, and 3.17 normal to that of the calculated C2/c cell"}, "vCPU_hours": 29, "longest_run": "r²SCAN+D4 finite-difference Γ-point phonons with their ground state (52 atoms, 20 k-points): 99 min on 16 vCPUs (Intel Xeon)", "time_is_shared_with": ["r²SCAN+D4"]}, {"method": "r²SCAN+D3", "program": "dft", "structure_from": "r²SCAN+D3", "calculation": "the dielectric response", "qualified_as": {"refractive index": "of the electrons alone, at long wavelengths", "birefringence": "of the electrons alone, at long wavelengths; in size"}, "caution": "Some of these results are doubtful; see the notes after them.", "values": {"static permittivity": 98.2, "electronic permittivity": 10.2, "refractive index": 3.19, "birefringence": 0.642}, "details": {"static permittivity": "a mean over directions, with 14 along a, 261 across it in the plane of a and b, and 19.3 normal to that of the calculated C2/c cell", "electronic permittivity": "a mean over directions, with 8.33 along a, 12 across it in the plane of a and b, and 10.3 normal to that of the calculated C2/c cell", "refractive index": "a mean over directions, with 2.89 along a, 3.46 across it in the plane of a and b, and 3.2 normal to that of the calculated C2/c cell"}, "vCPU_hours": 32, "longest_run": "r²SCAN+D3 DFPT Γ-point phonons, permittivity and Born charges with their ground state (52 atoms, 27 k-points, 27-point k-mesh for the density and further k-points of its own for the field's response): 74 min on 16 vCPUs (Intel Xeon)", "notes_on_the_results": {"notes": ["In r²SCAN+D3, whose gaps are usually too narrow, the least direct gap is only 1.46 eV, so the index and the figures that follow from it may be too large."]}}, {"method": "r²SCAN+D4", "program": "dft", "structure_from": "r²SCAN+D4", "calculation": "the dielectric response", "caution": "Some of these results are doubtful; see the notes after them.", "values": {"static permittivity": 71.2}, "details": {"static permittivity": "a mean over directions, with 13.7 along a, 181 across it in the plane of a and b, and 18.8 normal to that of the calculated C2/c cell"}, "vCPU_hours": 29, "longest_run": "r²SCAN+D4 finite-difference Γ-point phonons with their ground state (52 atoms, 20 k-points): 99 min on 16 vCPUs (Intel Xeon)", "time_is_shared_with": ["r²SCAN"]}, {"method": "r²SCAN+rVV10", "program": "dft", "structure_from": "r²SCAN+rVV10", "calculation": "the dielectric response", "notes": ["Those differ slightly, which adds to the error of any difference between the runs, and can by itself fail a check."], "caution": "Some of these results are doubtful; see the notes after them.", "values": {"static permittivity": 116}, "details": {"static permittivity": "a mean over directions, with 13.9 along a, 315 across it in the plane of a and b, and 19.4 normal to that of the calculated C2/c cell"}, "vCPU_hours": 182, "longest_run": "r²SCAN+rVV10 finite-difference Γ-point phonons with their ground state (52 atoms, 90 k-points): 10 h on 16 vCPUs (Intel Xeon)", "time_is_shared_with": ["r²SCAN"], "notes_on_the_results": {"notes": ["In r²SCAN, whose gaps are usually too narrow, the least direct gap is only 1.41 eV, so the index and the figures that follow from it may be too large."]}}], "hybrid functionals": [{"method": "PBE0", "program": "dft", "structure_from": "PBE0", "calculation": "the dielectric response", "qualified_as": {"refractive index": "of the electrons alone, at long wavelengths", "birefringence": "of the electrons alone, at long wavelengths; in size"}, "notes": ["Those differ slightly, which adds to the error of any difference between the runs, and can by itself fail a check."], "caution": "Some of these results are doubtful; see the notes after them.", "values": {"electronic permittivity": 6.92, "refractive index": 2.63, "birefringence": 0.371}, "details": {"electronic permittivity": "a mean over directions, with 6.03 along a, 7.3 across it in the plane of a and b, and 7.42 normal to that of the calculated C2/c cell", "refractive index": "a mean over directions, with 2.46 along a, 2.7 across it in the plane of a and b, and 2.72 normal to that of the calculated C2/c cell"}, "vCPU_hours": 719, "longest_run": "PBE0 DFPT Γ-point phonons with their ground state, unfinished (52 atoms, 12 k-points): 13 h on 32 vCPUs (AMD EPYC)", "notes_on_the_results": {"notes": ["The field's k-mesh was a little too coarse. So the response is corrected by two thirds of the change that r²SCAN shows from that mesh to a converged one, since HSE06's electronic permittivity changed by about that share in our tests."]}}, {"method": "r²SCAN+rVV10 with independent particles and HSE06's gap", "program": "dft", "structure_from": "r²SCAN+rVV10", "calculation": "an absorption spectrum", "qualified_as": {"electronic permittivity": "a mean over directions", "refractive index": "at long wavelengths; a mean over directions", "birefringence": "at long wavelengths; in size"}, "values": {"electronic permittivity": 10.3, "refractive index": 3.21, "birefringence": 0.387}, "vCPU_hours": 21, "longest_run": "r²SCAN+rVV10 single point with independent-particle optics (52 atoms, 20 k-points, 228 empty bands): 68 min on 16 vCPUs (Intel Xeon)"}]}, "without_a_value": [{"methods": ["the dielectric response, on HSE06"], "why": "It gave no result. It was stopped before it finished. "}, {"methods": ["the dielectric response, on HSE06+D3"], "why": "It gave no result. It was stopped before it finished. "}, {"methods": ["the dielectric response, on HSEsol"], "why": "Our set-up doesn't run it: A permittivity needs an insulator, and this crystal has no gap, or almost none. That goes by its ground state in HSEsol, whose gap is unsettled, and not by the real crystal."}, {"methods": ["the dielectric response, on B3LYP"], "why": "It ran, and gave no value of this that we count. Its report says: Permittivity: no result. The run for the vibrations at Γ was stopped at our time limit, so neither they nor the static permittivity are given. "}, {"methods": ["the dielectric response, on r²SCANh"], "why": "It ran, and gave no value of this that we count. Its report says: Permittivity: no result. This cell's response would need more memory than we allow."}, {"methods": ["the dielectric response, on r²SCAN0"], "why": "It gave no result. It was stopped before it finished. "}], "notes_on_the_results": {"notes_on_several_methods": [{"methods": ["LDA", "PBEsol", "PBE+D3", "revPBE+D3"], "note": "Its relaxed structure has space group C2/m."}, {"methods": ["PBE", "RPBE", "r²SCAN", "r²SCAN+D3", "r²SCAN+D4", "r²SCAN+rVV10"], "note": "The lowest frequency is too near zero to tell whether the crystal would distort, since for such a vibration a real one under 20 cm⁻¹ can't be told from an imaginary one."}]}}